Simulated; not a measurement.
{"material": "amorphous Si₆₄C₁₇N₁₁O₈ at 2.235 g/cm³", "nominal_atomic_percent": {"C": 17.0, "N": 11.0, "O": 8.0, "Si": 64.0}, "how_its_cells_were_made": "Learned potentials (NEPs) cooled 6 melts of about 100 atoms (starting temperature 3200 to 3800 K) at 7.1 to 30 K/ps, at the stated density. Of several coolings of each, the amorphous one of lowest energy was annealed by the learned potential PET-MAD. The amorphous ones were 6 from the NEP fitted to PBEsol. VASP, in r²SCAN+rVV10 without spin, then relaxed each glass's atoms at 0 K. Springs hindered gas molecules from forming while it was hot, and O from bonding to C or H. The density is an input. So fast a quench leaves far more dangling bonds than a real film has, and the composition may really crystallise or unmix.", "cells": 6, "density": {"method": "It's an input.", "g_per_cm3": 2.24}, "pressure": {"method": "The static pressure at that density, in r²SCAN+rVV10 by our DFT code.", "known_error": "It was within 1.5 GPa of VASP's in 19 films. It depends on the quench, and isn't a prediction of a deposited film's stress.", "gpa": -5.7}, "thermal_conductivity": {"method": "Calculated by the harmonic theory of Allen and Feldman, in r²SCAN+rVV10 without spin, by our plane-wave PAW DFT code. That relaxed each cell's atoms again at its volume, to 0.003 eV/Å, and found its force constants by perturbation theory, at 500 eV and the k-point (¼, ¼, ¼). They were interpolated to 4×4×4 wavevectors, with the long-ranged forces of the Born charges. Those forces are left out in cells 1, 2, 4 and 6, where the filled and empty levels at that k-point, which may be a defect's, lie within 0.5 eV, and the levels there are smeared by 0.05 eV. A mode's diffusivity sums its couplings to the others by the heat flux, and we gave that sum's delta function a Gaussian's standard deviation of 1.3 meV, which is four spacings of the lower half of the modes. The modes have Bose–Einstein statistics, and the structure is frozen at every temperature. Anharmonicity, the long free paths of sound waves, any electrons' heat and a film's interfaces are left out.", "known_error": "It failed its check, and can read far too low. For 17 films of silicon nitride, silicon and carbon at room temperature, it gave a median 0.7 of the measured value, and 0.4 to 1.0 for eight in ten. It told them apart no better than one constant does. Hydrogenated silicon came out at a third of the measured value, and a bulk diamond-like carbon at under a tenth. Three carbon films read 0.8 to 1.5 at room temperature, and 0.4 to 0.9 at 100 K.", "numerical_tests": "In tests on ten networks' cells, more k-points moved the value at 300 K by 1% or less, and the Born charges' forces by up to 3%. Twice the atoms raised silicon's by 11%. VASP's force constants, with our own sum, agreed within about 1% in one cell.", "cautions": ["Some of these results are doubtful; see the notes after them."], "at_300_k_w_per_m_k": 0.698, "its_standard_error_over_the_cells": 0.02, "by_cell_at_300_k_w_per_m_k": {"1": 0.722, "2": 0.743, "3": 0.727, "4": 0.686, "5": 0.671, "6": 0.638}, "thermal_diffusivity_at_300_k_mm2_per_s": 0.417, "by_temperature_w_per_m_k": {"100 K": 0.355, "150 K": 0.505, "200 K": 0.599, "250 K": 0.658, "300 K": 0.698, "400 K": 0.744, "500 K": 0.769, "600 K": 0.783}, "notes_on_the_results": {"cautions": ["In every cell, halving or doubling the Gaussian changes the value at 100 K by 11 to 16%."]}}, "minimum_thermal_conductivity": {"method": "Cahill and Pohl's formula, for comparison, with the speeds of sound from Voigt's averages of VASP's r²SCAN+rVV10 elastic constants. For those a learned potential proposed how the ions follow a strain.", "known_error": "For 17 films, the value at 300 K was a median 0.75 of the measured one, and 0.55 to 1.5 for eight in ten. It told them apart no better than one constant does.", "longitudinal_and_transverse_speeds_km_per_s": [7.68, 4.86], "at_300_k_w_per_m_k": 1.2, "at_high_temperature_w_per_m_k": 1.5}, "thermodynamics": {"method": "Our harmonic sums over the same r²SCAN+rVV10 modes of our DFT code, at constant volume.", "known_error": "They weren't checked against measurements. They leave out anharmonicity, expansion, the glass transition and the configurational entropy.", "heat_capacity_j_per_g_k": {"100 K": 0.246, "150 K": 0.417, "200 K": 0.557, "250 K": 0.665, "300 K": 0.749, "400 K": 0.862, "500 K": 0.93, "600 K": 0.973}, "vibrational_entropy_at_300_k_j_per_k_and_mole_of_atoms": 15.1, "zero_point_energy_mev_per_atom": 83.2}, "vibrations": {"method": "Our sums over the same harmonic r²SCAN+rVV10 modes and Allen–Feldman diffusivities of our DFT code, with the cells pooled. A participation ratio is 1 where all atoms share a mode's energy equally.", "known_error": "They weren't checked against measurements. In four cells of various glasses, VASP's wavenumbers agreed within about 5 cm⁻¹ (root mean square). So small a cell describes the lowest band poorly, and overstates a localised mode's participation ratio.", "columns": ["per cent of the modes", "their mean diffusivity in mm²/s", "per cent of the conductivity at 300 K", "their mean participation ratio at Γ", "per cent of the infrared intensity at Γ, by the Born charges of cells 3 and 5"], "by_wavenumber_per_cm": {"0 to 100": [2.5, 1.707, 14.8, 0.18, 0.5], "100 to 200": [14.2, 0.608, 28.8, 0.36, 1.1], "200 to 300": [17.4, 0.506, 27.4, 0.45, 2.1], "300 to 400": [17.1, 0.372, 17.8, 0.43, 4.4], "400 to 500": [13.4, 0.218, 7.1, 0.32, 4.7], "500 to 600": [7.7, 0.11, 1.8, 0.2, 5.8], "600 to 700": [7.9, 0.07, 0.9, 0.13, 12.4], "700 to 800": [8.0, 0.073, 0.8, 0.11, 28.4], "800 to 900": [6.5, 0.064, 0.4, 0.09, 23.0], "900 to 1000": [3.7, 0.038, 0.1, 0.06, 13.2], "1000 to 1100": [1.2, 0.015, 0.0, 0.03, 3.3], "1100 to 1200": [0.3, 0.006, 0.0, 0.02, 1.2]}}, "notes_on_the_results": {"remarks": ["The cells that count have small voids, as 3% of their volume lies over 2.5 Å from any atom."]}, "run_times": ["r²SCAN+rVV10 relaxation, perturbation theory and Allen–Feldman sums in our DFT code, 4 runs (98 to 102 atoms): 521 to 765 s each on 16 vCPUs (AMD EPYC).", "r²SCAN+rVV10 relaxation, perturbation theory with a field and Allen–Feldman sums in our DFT code, 2 runs (98 atoms): 855 to 963 s each on 16 vCPUs (AMD EPYC)."]}